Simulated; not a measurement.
{"formula": "LiFeSi2O6", "space_group": "C2/c", "property": "refractive index and optical absorption", "method": {"name": "r²SCAN+U by independent particles, moved to HSE06's gap, without excitons, local fields, phonons or spin–orbit coupling", "program": "dft", "known_error": "We have no test on magnets, and in our tests on 54 other crystals with direct gaps over 1.2 eV, it missed the refractive index measured below the gap by 3% on average."}, "notes": ["In a magnet one shift for all transitions is crude, and those within an ion's own shell, which colour many such crystals, are missing.", "The onsets share the error of HSE06's gap. In our tests on 44 magnetic insulators of 3d metals, HSE06 missed the measured gap, mostly an edge of absorption, by 0.7 eV on average, and was usually too wide.", "The remaining notes are on the crystal's structure and ground state.", "In our tests on oxides, the gap in r²SCAN with a U missed measured ones by 0.5 eV on average, and was about as often too wide as too narrow.", "r²SCAN+U can choose the wrong magnetic order, or give one to a crystal that really has none."], "structure": {"cell": {"a": 9.673, "b": 8.712, "c": 5.302, "beta": 110.26}, "sites": [["Li", "4e", 0, 0.2488, 0.25], ["Fe", "4e", 0, 0.6025, 0.25], ["Si", "8f", 0.2025, 0.0894, 0.7336], ["O", "8f", 0.1169, 0.4145, 0.1498], ["O", "8f", 0.1316, 0.2575, 0.666], ["O", "8f", 0.1441, -0.0044, 0.4506]], "relaxed_in": "r²SCAN+U (U = 2.5 eV on Fe)", "starting_structure": "a measured one from the Crystallography Open Database"}, "values": {"refractive_index_at_long_wavelengths": 1.75, "electronic_permittivity": 3.07, "refractive_index_at_589_nm": 1.79, "refractive_index_at_589_nm_by_polarisation": {"at 35° from c": 1.77, "along b": 1.79, "at 15° from a": 1.8}, "birefringence_at_long_wavelengths": 0.029, "birefringence_at_589_nm": 0.038, "abbe_number": 30, "onset_of_direct_absorption_at_1_per_μm_eV": 4.13, "onset_above_band_gap_eV": 0.11, "onset_of_direct_absorption_at_10_per_μm_eV": 4.56, "direct_absorption_at_589_nm_per_μm": 0, "efficiency_of_an_ideal_solar_cell_0.5_μm_thick_by_direct_absorption_percent": 0.0}, "ground_state": {"method": "r²SCAN+U", "program": "dft", "energy_above_hull_meV_per_atom": 0, "magnetic_order": "antiferromagnetic"}, "notes_on_the_results": {"notes": ["Every transition is moved up by 1.11 eV, which makes the least direct gap 4.05 eV, as in HSE06. The band gap in HSE06 is 4.02 eV, and without phonons nothing is absorbed between the two.", "The transition across r²SCAN+U's least direct gap is forbidden or nearly so: its Kane energy 2|p|²/m is under 0.01 eV. No transition at that point up to 3.0 eV higher has a mean Kane energy of 1 eV.", "Some polarisation reaches 1 per μm at 4.10 eV, and at 4.28 eV all of them do, a spread of 0.18 eV. The first polarisation lies at 5° from a and the last at 4° from c, 68° apart.", "Up to 11 eV, the mean ε₂, smoothed, has peaks of 1.6 at 4.8 eV and 1.8 at 5.7 eV."]}, "run_times": {"this_property": ["HSE06 single point with band energies (40 atoms, 20 k-points, bands at 8 k-points, spin-polarised): 1.8 min on 16 vCPUs (AMD EPYC).", "r²SCAN+U single point with independent-particle optics, 2 runs (40 atoms, 112 k-points, spin-polarised): 52 s (1 k-point for the optics, 77 empty bands) and 33 min (120 empty bands) on 16 vCPUs (AMD EPYC).", "Together these used 9.6 vCPU-hours."]}}